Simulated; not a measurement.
{"formula": "Cs2AgMnCl5", "space_group": "Cmc2_1", "property": "electric field gradients and quadrupole couplings", "method": {"name": "r²SCAN+U+rVV10 (U = 1.7 eV on Mn)", "program": "dft", "known_error": "In our tests on 74 crystals, none a known magnet or with a U, 83 quadrupole couplings lay typically 10% from the measured ones, but small ones can be far off, and in four salts with nearly degenerate d orbitals Fe's Mössbauer splittings were mostly 1.6 to 3 times too large."}, "notes": ["The gradients are for atoms at rest. Vzz is the tensor's principal value of largest size. A coupling is the size of eQVzz/h, for the isotope's tabulated quadrupole moment Q (Stone, IAEA, INDC(NDS)-0833, 2021). A site's number counts its element's sites in the structure's order.", "The gradients are those of the magnetic state, whose order, uneven filling of the orbitals or slight distortion can give a site a gradient or an asymmetry that the structure's symmetry forbids. Where it makes a site's atoms differ, the largest is given. An NQR line leaves out the hyperfine field of that order, which would split it.", "The remaining notes are on the crystal's structure and ground state.", "In our tests on five chlorides and bromides, the gap in r²SCAN with a U was up to 1.5 eV too narrow.", "r²SCAN+U+rVV10 can choose the wrong magnetic order, or give one to a crystal that really has none."], "caution": "Some of these results are doubtful; see the notes after them.", "values": {"sites": {"Cs1": {"Vzz_1e21_V_per_m2": -2.93, "asymmetry": 0.57, "isotope": "133Cs", "quadrupole_coupling_size_MHz": 0.243, "highest_NQR_line_MHz": 0.05}, "Cs2": {"Vzz_1e21_V_per_m2": -5.76, "asymmetry": 0.53, "isotope": "133Cs", "quadrupole_coupling_size_MHz": 0.478, "highest_NQR_line_MHz": 0.099}, "Ag": {"Vzz_1e21_V_per_m2": 5.52, "asymmetry": 0.57}, "Mn": {"Vzz_1e21_V_per_m2": -2.62, "asymmetry": 0.0, "isotope": "55Mn", "quadrupole_coupling_size_MHz": 20.9, "highest_NQR_line_MHz": 6.27}, "Cl1": {"Vzz_1e21_V_per_m2": -8.52, "asymmetry": 0.82, "Vzz_axis": "at 89° to its shortest bond (to Mn)", "isotope": "35Cl", "quadrupole_coupling_size_MHz": 16.8, "highest_NQR_line_MHz": 9.3}, "Cl2": {"Vzz_1e21_V_per_m2": -5.45, "asymmetry": 0.4, "Vzz_axis": "at 81° to its shortest bond (to Mn)", "isotope": "35Cl", "quadrupole_coupling_size_MHz": 10.8, "highest_NQR_line_MHz": 5.52}, "Cl3": {"Vzz_1e21_V_per_m2": -3.64, "asymmetry": 0.19, "Vzz_axis": "at 83° to its shortest bond (to Mn)", "isotope": "35Cl", "quadrupole_coupling_size_MHz": 7.2, "highest_NQR_line_MHz": 3.62}, "Cl4": {"Vzz_1e21_V_per_m2": 7.49, "asymmetry": 0.2, "Vzz_axis": "along b (towards a neighbouring Ag)", "isotope": "35Cl", "quadrupole_coupling_size_MHz": 14.8, "highest_NQR_line_MHz": 7.44}, "Cl5": {"Vzz_1e21_V_per_m2": 7.0, "asymmetry": 0.12, "Vzz_axis": "towards a neighbouring Mn", "isotope": "35Cl", "quadrupole_coupling_size_MHz": 13.8, "highest_NQR_line_MHz": 6.93}}}, "structure": {"cell": {"a": 4.292, "b": 18.956, "c": 13.262}, "sites": [["Cs", "4a", 0, 0.1162, 0], ["Cs", "4a", 0, 0.1285, 0.3823], ["Ag", "4a", 0, 0.2284, 0.7039], ["Mn", "4a", 0, 0.4077, 0.169], ["Cl", "4a", 0, 0.0451, 0.7355], ["Cl", "4a", 0, 0.2986, 0.0653], ["Cl", "4a", 0, 0.3155, 0.316], ["Cl", "4a", 0, 0.3604, 0.692], ["Cl", "4a", 0, 0.4776, 0.0156]], "relaxed_in": "r²SCAN+U+rVV10 (U = 1.7 eV on Mn)", "starting_structure": "a calculated one from the Alexandria database"}, "ground_state": {"method": "r²SCAN+U+rVV10", "program": "dft", "energy_above_hull_meV_per_atom": 64, "magnetic_order": "antiferromagnetic"}, "notes_on_the_results": {"notes": ["By Löwdin's projections, Cl1's p orbital along the axis of Vzz holds 1.92 electrons, and the two across it 1.84 each on average; Cl4's p orbital along the axis of Vzz holds 1.80 electrons, and the two across it 1.84 each on average; Cl5's p orbital along the axis of Vzz holds 1.80 electrons, and the two across it 1.86 each on average. These counts move charge from anions to cations, so they compare only between sites with like neighbours, and to about 0.03 electron. In our tests an imbalance of under 0.2 electron followed the gradient poorly.", "Where the asymmetry is near 1, Vzz's sign and axis say little."]}, "run_times": {"this_property": ["r²SCAN+U+rVV10 single point with electric field gradients (36 atoms, 40 k-points, spin-polarised): 2.1 min on 16 vCPUs (Intel Xeon).", "r²SCAN+U+rVV10 single point (36 atoms, 40 k-points, spin-polarised): 88 s on 16 vCPUs (AMD EPYC).", "Together these used 57 vCPU-minutes."]}}